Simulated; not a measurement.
{"formula": "Rb3Ac3ZrO8", "space_group": "R-3m", "property": "refractive index and optical absorption", "method": {"name": "r²SCAN by independent particles, moved to HSE06's gap, without excitons, local fields, phonons or spin–orbit coupling", "program": "dft", "known_error": "In our tests on 54 crystals with direct gaps over 1.2 eV, it missed the refractive index measured below the gap by 3% on average, while Abbe numbers were about a quarter too high, and absorption near the edge was often only half the measured."}, "notes": ["The remaining notes are on the crystal's structure and ground state.", "The gap in r²SCAN is typically 20 to 30% too narrow, by our tests.", "With spin–orbit coupling a gap in r²SCAN is usually too narrow, so it needn't be nearer the real one than the gap without."], "caution": "Some of these results are doubtful; see the notes after them.", "values": {"refractive_index_at_long_wavelengths": 1.82, "electronic_permittivity": 3.31, "refractive_index_at_589_nm": 1.85, "refractive_index_at_589_nm_by_polarisation": {"across c": 1.89, "along c": 1.78}, "birefringence_at_long_wavelengths": 0.099, "birefringence_at_589_nm": 0.109, "abbe_number": 34, "onset_of_direct_absorption_at_1_per_μm_eV": 4.48, "onset_above_band_gap_eV": 0.46, "onset_of_direct_absorption_at_10_per_μm_eV": 5.26, "direct_absorption_at_589_nm_per_μm": 0, "efficiency_of_an_ideal_solar_cell_0.5_μm_thick_by_direct_absorption_percent": 0.0}, "structure": {"cell": {"a": 7.437, "c": 19.804}, "sites": [["Rb", "9d", 0.5, 0, 0.5], ["Ac", "9e", 0.5, 0, 0], ["Zr", "3a", 0, 0, 0], ["O", "6c", 0, 0, 0.2707], ["O", "18h", 0.1444, 0.8556, 0.0558]], "relaxed_in": "r²SCAN", "starting_structure": "a calculated one from the Alexandria database"}, "ground_state": {"method": "r²SCAN", "program": "dft", "energy_above_hull_meV_per_atom": 64, "magnetic_order": "none"}, "notes_on_the_results": {"notes": ["Every transition is moved up by 0.92 eV, which makes the least direct gap 4.02 eV, as in HSE06. That is also its band gap.", "The transition across r²SCAN's least direct gap, at Γ, is weak: its Kane energy 2|p|²/m is 0.23 eV, as a mean over polarisations (0.34 across c and 0.00 along c). That is summed over the 2 transitions within about 0.03 eV of the lowest. The first transition at that point whose mean Kane energy is 1 eV or more lies 0.62 eV higher.", "Direct absorption that is under 1 per μm, but can still matter in a thick piece, begins at the least direct gap of 4.02 eV.", "The polarisations' onsets lie close together: their spread, from where one reaches 1 per μm to where all do, is 0.02 eV.", "Up to 11 eV, the mean ε₂, smoothed by 0.1 eV, has peaks of 3.0 at 7.3 eV and 4.2 at 9.9 eV.", "Spin–orbit coupling, which is left out, narrows the least direct gap by 0.29 eV, and may move the onsets by as much.", "The onsets share the error of HSE06's gap. In our tests on crystals other than halides to which it gave 4 to 6 eV, HSE06 missed 14 measured band gaps by 0.4 eV on average, nearly always too narrow, and 28 edges of absorption by as much, either way."]}, "run_times": {"this_property": ["HSE06 single point with band energies (15 atoms, 16 k-points, bands at 2 k-points): 26 s on 16 vCPUs (Intel Xeon).", "r²SCAN single point with independent-particle optics, 2 runs (15 atoms, 4×4×4 k-mesh): 24 s (1 k-point for the optics, 70 empty bands) and 15 min (102 empty bands, k·p interpolation between the k-points) on 4 vCPUs (Intel Xeon).", "Together these used 69 vCPU-minutes."]}}